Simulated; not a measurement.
{"case": "F as an interstitial at the interface of TiSi(001) on Si(111)", "method": "The results below are calculated by density functional theory, and not measured. Each follows the name of its functional. The learned potential PET-MAD relaxed 227 starting structures. From its lowest, the roomiest holes and displacements of the best, r²SCAN in our DFT code (PAW, 500 eV, Gaussian smearing of 0.1 eV) relaxed 37 to 0.02 eV/Å on a shifted 3×3 k-mesh, and gave the listed sites' values on 6×6. The slab has a dipole correction. Its two ends are held, at the distance that PET-MAD's relaxation or else the clean cell gave, unless r²SCAN's stress across it was over 0.3 GPa and so reset that. HSE06, also in our DFT code, ran on the whole cell at r²SCAN's structures. Its value is its difference from r²SCAN on 4×4, added to r²SCAN's. Taking that on 3×3 instead moves the energies and shifts that are given by up to 0.02 eV. For 5 of HSE06's sites our DFT code warned that a state with a gap or unpaired electrons might lie lower, which wasn't pursued. Band edges are the bulk crystal's in the same functional, placed in the cell by the potential at its atoms. For the lower density, only each region's lowest site, and any undistorted rival of a distorted one, were relaxed again by r²SCAN in a wider cell, with spin where they had it and values on 3×3. The meshes leave a change of under about 0.03 eV between the densities unresolved. A site has spin only where a moment is given. Nothing has spin–orbit coupling.", "check_against_measurements": "This method failed its check against measurements: r²SCAN missed 14 segregation and partition energies at silicides and germanides by 0.46 eV (root mean square), against 0.28 eV for guessing zero, though nearly all of those rest on one study each and about half weren't at equilibrium. Its shifts at the lowest site missed 22 measured changes in the effective barrier, mostly at unknown densities of dopant, by 0.26 eV, against 0.29 eV for guessing no change, and had the right sign for only 11 of the 15 that were 0.1 eV or more. No measurement tested the segregation energy from the semiconductor's interior, which site is lowest, the barriers themselves, or any value in HSE06 or at the lower density.", "numerical_checks": "In 24 cases at contacts, r²SCAN single points in VASP came within 0.08 eV of our DFT code's for one segregation energy each and any shift, and a finer k-mesh moved those by up to 0.04 eV. A longer search found no lower site for that energy but for a form of Se in Si that only a dense sheet can take. A slab thinner by a fifth moved four dopants' energies at one contact by up to 0.07 eV from the semiconductor's interior and 0.13 eV from the metal's.", "limits": "This is one ordered interface at 0 K, with one dopant atom in each cell. It has no steps, dislocations, vacancies, clusters or second phases, which can dominate a real sample, and nothing tests whether so much of the dopant would dissolve.", "interface": "Calculated figures here are r²SCAN's, unless another method is named. TiSi (FeB type, space group Pnma, with a = 6.51, b = 3.63 and c = 4.99 Å before straining) is laid with its (001) face on Si(111), and its [0 1 0] direction along the semiconductor's [1 0 −1]. The semiconductor has r²SCAN's own lattice, and the contact is strained to fit it, by +6.0% along that direction and +2.5% across it. That leaves it under a mean tension of 7.7 GPa, which a relaxed film lacks. That stress lowers a dopant's energy inside the contact by about 0.24 eV for each 5 Å³ that it adds, and does the opposite for one that shrinks the crystal. This orientation was picked because it fits a small cell, and needn't be the one in which a real film grows. The Si ends in a plane of 4 Si. The next plane has 2 Ti and 2 Si, and the one over it 2 Ti and 2 Si. The bonds from the semiconductor to the contact, up to 1.2 times the sum of the covalent radii, are 10 Si–Ti of 2.65 to 2.97 Å and 2 Si–Si of 2.34 Å. The slab has 29 Å of the semiconductor under 16 Å of the contact. The contact's far face is held on the strained crystal's sites, and is bare. Hydrogen closes every bond of the semiconductor's far face. The learned potential PET-MAD searched over where each crystal ends and how the two lie, with single atoms of Ti and Si added or removed, and r²SCAN relaxed 4 of its lowest structures. The lowest of those was taken. Short anneals with that potential then found no lower arrangement of the same atoms. The search may have missed a lower structure, and kept only abrupt ones, so any mixing or further reaction of the two crystals is left out. The structure wasn't compared with a measured one.", "definitions": "The segregation energy is that of the cell with F on the lowest site found at the interface, less that with it on the lowest found in one side's interior, both as an interstitial. It is negative where the dopant prefers the interface, which reaches from about 3.0 Å under the boundary to 3.8 Å over it. The boundary is the height at which Si, below, meets TiSi. The energies in sites count from that lowest site at the interface. Every cell is neutral and has one dopant, so in an interior too the dopants form a sheet. Its carriers can pass to the other side, 1 to 2 nm away, so that reference isn't a bulk crystal's at a set Fermi level. The shift is the doped cell's barrier for electrons less the clean cell's, from the electrostatic potential at the deep atoms of each side, so that it includes any band bending in the first 1 to 2 nm. The barrier for holes changes by as much the other way. A barrier lies between the Fermi level and a band edge of bulk Si, and is negative where the Fermi level is in that band. F was also tried in place of Si or Ti, with DFT only where the potential put that near the lowest. Sites that replace different atoms are compared at the chemical potentials that the crystals Si and TiSi set.", "warnings": ["In r²SCAN the fit leaves TiSi under a mean tension of 7.7 GPa, which can move a misfitting dopant's energy there by tenths of an eV from a relaxed film's.", "Some of these results are doubtful; see the notes after them."], "dopant_density_in_1e14_per_cm2": 1.95, "segregation_energy_eV": {"from the interior of Si": {"r2SCAN": -0.93, "HSE06": -0.77}, "from the interior of TiSi": {"r2SCAN": -1.16, "HSE06": -1.15}}, "electron_barrier_shift_eV": {"r2SCAN": -0.2, "HSE06": -0.28}, "lowest_site_at_the_interface": {"relaxed_in": "r2SCAN", "place": "the interface", "sort": "as an interstitial", "height_over_the_boundary_A": 0.1, "neighbours": "1 Si at 1.68 Å and 1 Ti at 2.16 Å", "largest_move_of_another_atom_A": 0.7}, "partition_energy_eV": {"inside TiSi less inside Si": {"r2SCAN": 0.23, "HSE06": 0.38}}, "barriers_eV": {"r2SCAN": {"clean": {"for electrons": 0.24, "for holes": 0.53}, "doped": {"for electrons": 0.04, "for holes": 0.73}}, "HSE06": {"clean": {"for electrons": 0.35, "for holes": 0.8}, "doped": {"for electrons": 0.07, "for holes": 1.08}}}, "at_a_lower_density_in_r2SCAN": {"dopant_density_in_1e14_per_cm2": 0.49, "segregation_energy_eV": {"from the interior of Si": -0.9, "from the interior of TiSi": -1.07}, "electron_barrier_shift_eV": -0.07, "neighbours_at_the_interface": "1 Si at 1.67 Å and 1 Ti at 2.13 Å"}, "over_all_sorts_of_site_in_r2SCAN": {"lowest_sort": {"at the interface": "in place of Si", "inside Si": "as an interstitial", "inside TiSi": "in place of Si"}, "segregation_energy_eV": {"from the interior of Si": -1.1, "from the interior of TiSi": -1.2}, "electron_barrier_shift_eV": 0.1}, "sites": [{"relaxed_in": "r2SCAN", "place": "the interior of Si", "sort": "as an interstitial", "height_over_the_boundary_A": -15.5, "neighbours": "2 Si at 1.77 Å", "counts_as_the_interface": false, "energy_eV": {"r2SCAN": 0.93, "HSE06": 0.77}, "raises_the_upper_ends_levels_against_the_lowers_by_eV": {"r2SCAN": 0.32}}, {"relaxed_in": "r2SCAN", "place": "the interface", "sort": "as an interstitial", "height_over_the_boundary_A": -2.9, "neighbours": "1 Si at 1.63 Å", "largest_move_of_another_atom_A": 1.0, "counts_as_the_interface": true, "energy_eV": {"r2SCAN": 0.13, "HSE06": 0.0}, "electron_barrier_shift_eV": {"r2SCAN": -0.25, "HSE06": -0.34}}, {"relaxed_in": "r2SCAN", "place": "the interface", "sort": "as an interstitial", "height_over_the_boundary_A": -2.4, "neighbours": "1 Si at 1.75 Å", "counts_as_the_interface": true, "energy_eV": {"r2SCAN": 0.4}, "electron_barrier_shift_eV": {"r2SCAN": 0.42}}, {"relaxed_in": "r2SCAN", "place": "the interface", "sort": "as an interstitial", "height_over_the_boundary_A": -1.9, "neighbours": "1 Si at 1.67 Å", "largest_move_of_another_atom_A": 0.6, "counts_as_the_interface": true, "energy_eV": {"r2SCAN": 0.34}, "electron_barrier_shift_eV": {"r2SCAN": -0.22}}, {"relaxed_in": "r2SCAN", "place": "the interface", "sort": "as an interstitial", "height_over_the_boundary_A": 0.1, "neighbours": "1 Si at 1.68 Å and 1 Ti at 2.16 Å", "largest_move_of_another_atom_A": 0.7, "counts_as_the_interface": true, "energy_eV": {"r2SCAN": 0.0, "HSE06": 0.0}, "electron_barrier_shift_eV": {"r2SCAN": -0.2, "HSE06": -0.28}}, {"relaxed_in": "r2SCAN", "place": "the first atomic layer of TiSi", "sort": "in place of Si", "height_over_the_boundary_A": 1.5, "neighbours": "3 Ti at 2.07 to 2.26 Å", "replaces_atom": 90, "moved_off_that_site_A": 0.9, "counts_as_the_interface": true, "energy_eV": {"r2SCAN": -0.17, "HSE06": -0.03}, "electron_barrier_shift_eV": {"r2SCAN": 0.1, "HSE06": 0.13}}, {"relaxed_in": "r2SCAN", "place": "the interior of TiSi", "sort": "as an interstitial", "height_over_the_boundary_A": 6.7, "neighbours": "1 Si at 1.84 Å and 3 Ti at 2.09 to 2.20 Å", "counts_as_the_interface": false, "energy_eV": {"r2SCAN": 1.16, "HSE06": 1.15}}, {"relaxed_in": "r2SCAN", "place": "the interior of TiSi", "sort": "in place of Si", "height_over_the_boundary_A": 8.4, "neighbours": "3 Ti at 1.97 to 2.25 Å", "replaces_atom": 110, "moved_off_that_site_A": 1.0, "counts_as_the_interface": false, "energy_eV": {"r2SCAN": 1.03}}], "change_in_an_electrons_potential_energy": {"about": "In r²SCAN, with the dopant on that lowest site: the median over the other atoms in slices of 4 Å, against the deep atoms of Si.", "height_over_the_boundary_A": [-30, -27, -22, -18, -14, -10, -5, -1, 2, 6, 10, 14, 17], "eV": [0.0, 0.0, 0.0, 0.0, -0.01, -0.01, -0.05, -0.02, 0.17, 0.19, 0.2, 0.2, 0.2]}, "structures": {"about": "Cartesian positions in Å, both relaxed in r²SCAN. The doped one has the lowest site at the interface, and began from PET-MAD's relaxed structure. Atoms count from 1.", "cell": [[7.6993, 0.0, 0.0], [-3.8496, 6.6678, 0.0], [0.0, 0.0, 61.125]], "boundary_z": 38.04, "held_atoms": [1, 2, 8, 9, 15, 16, 22, 23, 29, 30, 31, 32, 119, 120, 121, 122, 137, 138, 139, 140], "clean": ["Si -1.911 3.332 7.995", "Si 0.014 4.444 8.755", "Si 0.013 4.444 11.110", "Si 1.937 5.555 11.896", "Si 1.936 5.555 14.253", "Si -3.839 6.666 15.039", "Si -3.840 6.666 17.397", "Si -3.835 6.666 7.995", "Si 1.939 1.110 8.755", "Si 1.938 1.110 11.110", "Si 3.862 2.221 11.897", "Si 3.861 2.221 14.253", "Si -1.914 3.333 15.040", "Si -1.915 3.333 17.397", "Si 1.939 3.333 7.995", "Si 3.864 4.444 8.755", "Si 3.862 4.443 11.110", "Si -1.913 5.555 11.896", "Si -1.914 5.555 14.253", "Si 0.011 6.666 15.040", "Si 0.010 6.666 17.397", "Si 0.014 6.666 7.995", "Si 5.788 1.110 8.754", "Si 5.787 1.110 11.109", "Si 0.012 2.221 11.896", "Si 0.011 2.221 14.253", "Si 1.935 3.333 15.039", "Si 1.934 3.333 17.397", "H -1.911 3.333 6.500", "H -3.835 6.666 6.500", "H 1.939 3.333 6.500", "H 0.014 6.666 6.500", "Si 1.934 1.110 18.183", "Si 1.933 1.110 20.540", "Si 3.857 2.221 21.327", "Si 3.856 2.220 23.685", "Si -1.919 3.334 24.468", "Si -1.919 3.334 26.824", "Si 0.005 4.440 27.617", "Si 0.004 4.436 29.976", "Si 1.928 5.563 30.738", "Si 0.009 4.444 18.184", "Si 0.008 4.444 20.542", "Si 1.932 5.556 21.327", "Si 1.931 5.556 23.684", "Si -3.844 6.666 24.474", "Si -3.844 6.665 26.832", "Si 1.929 1.114 27.612", "Si 1.929 1.118 29.968", "Si 3.854 2.213 30.777", "Si 5.783 1.110 18.183", "Si 5.782 1.110 20.540", "Si 0.007 2.221 21.327", "Si 0.006 2.220 23.685", "Si 1.931 3.334 24.468", "Si 1.930 3.334 26.824", "Si 3.854 4.440 27.617", "Si 3.854 4.436 29.976", "Si -1.921 5.563 30.738", "Si 3.859 4.444 18.184", "Si 3.858 4.444 20.541", "Si -1.917 5.556 21.327", "Si -1.918 5.556 23.684", "Si 0.006 6.666 24.474", "Si 0.005 6.665 26.832", "Si 5.779 1.114 27.612", "Si 5.779 1.118 29.968", "Si 0.004 2.213 30.777", "Si 1.928 5.552 33.089", "Si 3.853 6.650 33.889", "Si 3.854 6.508 36.248", "Si 1.929 1.112 36.905", "Si 3.853 2.230 33.144", "Si -1.921 3.356 33.908", "Si -1.919 3.413 36.254", "Si 0.005 4.318 37.330", "Si -1.921 5.552 33.089", "Si 0.003 6.650 33.889", "Si 0.005 6.508 36.248", "Si 5.778 1.112 36.905", "Si 0.004 2.230 33.144", "Si 1.928 3.356 33.908", "Si 1.931 3.412 36.254", "Si 3.854 4.318 37.329", "Ti 3.850 0.191 38.874", "Ti 1.938 0.978 41.368", "Ti 1.942 4.368 42.406", "Ti 3.853 3.527 39.925", "Si 0.012 5.848 41.343", "Si 1.928 2.022 39.066", "Si 1.931 5.351 39.881", "Si 3.861 2.545 42.335", "Ti 3.857 0.167 43.737", "Si 1.935 2.013 43.801", "Ti 0.000 0.191 38.874", "Ti 5.788 0.978 41.368", "Ti -1.908 4.368 42.406", "Ti 0.004 3.527 39.925", "Si 3.862 5.848 41.343", "Si 5.778 2.022 39.066", "Si -1.918 5.351 39.881", "Si 0.011 2.545 42.335", "Ti 0.007 0.167 43.737", "Si 5.784 2.013 43.801", "Ti 1.942 1.039 46.177", "Ti 1.941 4.378 47.307", "Ti 3.857 3.505 44.856", "Si 0.013 5.871 46.235", "Si 1.935 5.334 44.803", "Si 3.862 2.540 47.241", "Ti 3.855 0.166 48.613", "Ti 1.939 1.039 51.080", "Ti 1.932 4.351 52.161", "Ti 3.854 3.508 49.744", "Si 0.008 5.880 51.119", "Si 1.933 2.002 48.684", "Si 1.932 5.345 49.681", "Si 3.856 2.541 52.131", "Ti 3.848 0.161 53.492", "Ti 3.848 3.495 54.625", "Si 1.923 2.001 53.554", "Si 1.923 5.335 54.562", "Ti 5.791 1.040 46.176", "Ti -1.909 4.378 47.307", "Ti 0.008 3.505 44.856", "Si 3.863 5.871 46.235", "Si -1.915 5.334 44.803", "Si 0.012 2.540 47.241", "Ti 0.005 0.166 48.613", "Ti 5.789 1.039 51.080", "Ti -1.917 4.351 52.161", "Ti 0.005 3.508 49.744", "Si 3.858 5.880 51.119", "Si 5.782 2.002 48.684", "Si -1.917 5.345 49.681", "Si 0.007 2.541 52.131", "Ti -0.002 0.161 53.492", "Ti -0.002 3.495 54.625", "Si 5.773 2.001 53.554", "Si -1.926 5.335 54.562"], "doped": ["Si -1.911 3.332 7.731", "Si 0.014 4.444 8.491", "Si 0.014 4.442 10.846", "Si 1.938 5.554 11.633", "Si 1.938 5.553 13.990", "Si -3.837 6.664 14.777", "Si -3.838 6.663 17.135", "Si -3.835 6.666 7.731", "Si 1.939 1.110 8.491", "Si 1.939 1.108 10.846", "Si 3.863 2.220 11.632", "Si 3.862 2.219 13.989", "Si -1.913 3.330 14.775", "Si -1.914 3.329 17.132", "Si 1.939 3.333 7.731", "Si 3.864 4.444 8.491", "Si 3.863 4.442 10.846", "Si -1.912 5.554 11.633", "Si -1.912 5.553 13.990", "Si 0.012 6.664 14.775", "Si 0.012 6.663 17.133", "Si 0.014 6.666 7.731", "Si 5.788 1.110 8.490", "Si 5.788 1.108 10.845", "Si 0.013 2.220 11.633", "Si 0.013 2.218 13.990", "Si 1.937 3.330 14.775", "Si 1.937 3.329 17.132", "H -1.911 3.333 6.236", "H -3.835 6.666 6.236", "H 1.939 3.333 6.236", "H 0.014 6.666 6.236", "Si 1.936 1.107 17.920", "Si 1.936 1.106 20.278", "Si 3.859 2.216 21.068", "Si 3.858 2.215 23.428", "Si -1.915 3.329 24.210", "Si -1.915 3.329 26.569", "Si 0.006 4.436 27.372", "Si 0.004 4.432 29.740", "Si 1.934 5.556 30.504", "Si 0.011 4.440 17.917", "Si 0.010 4.439 20.273", "Si 1.933 5.550 21.061", "Si 1.932 5.549 23.418", "Si -3.841 6.660 24.195", "Si -3.842 6.659 26.547", "Si 1.925 1.102 27.342", "Si 1.920 1.101 29.695", "Si 3.855 2.210 30.439", "Si 5.785 1.107 17.920", "Si 5.784 1.106 20.278", "Si 0.010 2.218 21.062", "Si 0.009 2.218 23.419", "Si 1.931 3.329 24.210", "Si 1.929 3.329 26.569", "Si 3.856 4.443 27.345", "Si 3.854 4.444 29.701", "Si -1.927 5.557 30.505", "Si 3.861 4.440 17.920", "Si 3.860 4.438 20.278", "Si -1.914 5.550 21.061", "Si -1.914 5.549 23.418", "Si 0.008 6.658 24.212", "Si 0.007 6.656 26.572", "Si 5.787 1.102 27.341", "Si 5.790 1.100 29.695", "Si 0.005 2.201 30.523", "Si 1.936 5.555 32.868", "Si 3.851 6.648 33.714", "Si 3.853 6.486 36.097", "Si 1.912 1.066 36.830", "Si 3.855 2.228 32.775", "Si -1.948 3.323 33.613", "Si -2.038 3.281 35.959", "Si 0.003 4.322 36.376", "Si -1.930 5.556 32.869", "Si 0.002 6.697 33.599", "Si 0.001 6.630 35.956", "Si 5.788 1.063 36.831", "Si 0.004 2.205 32.895", "Si 1.956 3.322 33.611", "Si 2.047 3.282 35.957", "Si 3.853 4.303 37.169", "Ti 3.850 0.263 38.891", "Ti 1.936 1.010 41.342", "Ti 1.927 4.374 42.402", "Ti 3.851 3.557 39.843", "Si 0.009 5.864 41.334", "Si 1.942 2.022 39.019", "Si 1.948 5.395 39.931", "Si 3.858 2.568 42.310", "Ti 3.852 0.175 43.731", "Si 1.938 2.018 43.796", "Ti -0.005 0.200 38.838", "Ti 5.788 1.012 41.341", "Ti -1.900 4.374 42.401", "Ti -0.002 3.472 39.978", "Si 3.859 5.873 41.349", "Si 5.757 2.023 39.020", "Si -1.941 5.398 39.928", "Si 0.009 2.538 42.365", "Ti 0.002 0.179 43.741", "Si 5.772 2.019 43.796", "Ti 1.936 1.048 46.172", "Ti 1.935 4.381 47.305", "Ti 3.851 3.510 44.852", "Si 0.008 5.877 46.235", "Si 1.927 5.341 44.799", "Si 3.858 2.544 47.239", "Ti 3.851 0.169 48.612", "Ti 1.936 1.041 51.079", "Ti 1.930 4.352 52.160", "Ti 3.851 3.510 49.744", "Si 0.006 5.881 51.119", "Si 1.929 2.004 48.682", "Si 1.929 5.348 49.680", "Si 3.855 2.542 52.132", "Ti 3.848 0.161 53.492", "Ti 3.848 3.495 54.625", "Si 1.923 2.001 53.555", "Si 1.923 5.335 54.562", "Ti 5.787 1.048 46.172", "Ti -1.913 4.381 47.305", "Ti 0.002 3.506 44.861", "Si 3.858 5.874 46.235", "Si -1.919 5.340 44.798", "Si 0.009 2.543 47.244", "Ti 0.002 0.170 48.613", "Ti 5.786 1.041 51.079", "Ti -1.919 4.351 52.161", "Ti 0.002 3.509 49.745", "Si 3.856 5.881 51.119", "Si 5.778 2.004 48.682", "Si -1.920 5.348 49.679", "Si 0.006 2.542 52.132", "Ti -0.002 0.161 53.492", "Ti -0.002 3.495 54.625", "Si 5.773 2.001 53.555", "Si -1.926 5.335 54.562", "F 0.005 4.454 38.048"]}, "notes_on_the_results": {"warnings": ["At the interface r²SCAN puts F 0.17 eV lower in place of Si, so the main values aren't those of its lowest site.", "In r²SCAN the Fermi level of the doped cell lies at or past a band edge of Si. Carriers then limit the shift, which depends on the method's gap and the slab's thickness.", "Inside TiSi, r²SCAN puts F 0.13 eV lower in place of Si, so the main value from there isn't counted from its lowest site."]}, "run_times": ["r²SCAN relaxation in our DFT code, 49 runs (140 to 141 atoms): 97 to 916 s each on 16 vCPUs (AMD EPYC).", "search of the dopant's sites with the learned potential PET-MAD (140 atoms): 661 s on 16 vCPUs (AMD EPYC).", "r²SCAN single point in our DFT code, 24 runs (2 to 141 atoms): 3 to 509 s each on 16 vCPUs (AMD EPYC).", "run in our DFT code that needed a larger machine (141 atoms): 1,083 s on 16 vCPUs (AMD EPYC).", "r²SCAN relaxation in our DFT code (141 atoms): 481 s on 32 vCPUs (AMD EPYC).", "r²SCAN single point in our DFT code (141 atoms): 1,071 s on 16 vCPUs (AMD EPYC).", "HSE06 single point in our DFT code, 12 runs (140 to 141 atoms): 184 to 384 s each on 32 vCPUs (AMD EPYC).", "HSE06 single point in our DFT code (2 atoms): 7 s on 16 vCPUs (AMD EPYC).", "r²SCAN relaxation in our DFT code, 4 runs (560 to 561 atoms): 638 to 1,657 s each on 60 vCPUs (Intel Xeon).", "r²SCAN single point in our DFT code, 4 runs (560 to 561 atoms): 340 to 1,645 s each on 60 vCPUs (AMD EPYC, Intel Xeon).", "run in our DFT code that needed a larger machine (561 atoms): 1,355 s on 60 vCPUs (Intel Xeon).", "r²SCAN band edges of a bulk crystal in our DFT code, 2 runs (2 atoms): 5 s each on 16 vCPUs (AMD EPYC).", "HSE06 band edges of a bulk crystal in our DFT code (2 atoms): 7 s on 16 vCPUs (AMD EPYC)."]}